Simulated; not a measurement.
{"formula": "NbCrGaC", "space_group": "P-6m2", "property": "magnetic ground state among collinear orders", "method": {"name": "r²SCAN", "program": "dft", "known_error": "On metals of V to Ni other than oxides and halides in our tests, it told rightly whether a magnet has a net moment or is an antiferromagnet in 82 of 96, made strong magnets' net moments 14% too large on average, and gave moments to 13 of 22 that have no magnetic order. Its competing phases and elements may have used any of our builds. Put on one zero, their energies agreed within 0.13 meV per atom in nine of ten, but about one magnetic run in fifty ended in another state."}, "notes": ["The moments are spins alone, and a site's is that within a sphere whose radius is about 0.4 of its atom's shortest bond.", "A label such as Ga1 counts that element's sites, in the structure's order.", "r²SCAN puts the magnetic metals Cr, Fe and Co too low in energy beside many of their compounds, so one that has been made can seem unstable, most of all where that element is among its competing phases.", "Plain r²SCAN's moments in the antiferromagnetic metals that we tested were about right where the measured ones are large, but 1 to 2 μB too high where those are about 2 μB or less. Plain r²SCAN also gives moments, small or large, to many metals that have no magnetic order."], "caution": "Some of these results are doubtful; see the notes after them.", "structure": {"cell": {"a": 3.033, "c": 13.179}, "sites": [["Nb", "2g", 0, 0, 0.3317], ["Cr", "2h", "1/3", "2/3", 0.1571], ["Ga", "1a", 0, 0, 0], ["Ga", "1d", "1/3", "2/3", 0.5], ["C", "2i", "2/3", "1/3", 0.2295]], "relaxed_in": "r²SCAN", "starting_structure": "a calculated one from the Open Quantum Materials Database"}, "values": {"magnetic_order": "antiferromagnetic", "kind_of_order_is_decided_in_this_method": true, "net_moment_μB_per_formula_unit": 0.0, "site_moments_μB": {"Nb": [0.06, -0.06], "Cr": [1.82, -1.82], "Ga1": [0.09, -0.09], "C": [0.11, -0.11]}, "list_of_orders": [{"order": "the ground state's order (spins opposed in none of the Cr–Cr pairs at 3.03 Å, none at 4.14 Å, none at 5.25 Å and all at 9.06 Å)", "energy_meV_per_magnetic_atom": -9.1}, {"order": "parallel spins", "energy_meV_per_magnetic_atom": 0}, {"order": "spins opposed in 2/3 of the Cr–Cr pairs at 3.03 Å, none at 4.14 Å, 1/3 at 5.25 Å and none at 9.06 Å", "energy_meV_per_magnetic_atom": 44}, {"order": "spins opposed in 2/3 of the Cr–Cr pairs at 3.03 Å, none at 4.14 Å, 2/3 at 5.25 Å and all at 9.06 Å", "energy_meV_per_magnetic_atom": 67}]}, "ground_state": {"method": "r²SCAN", "program": "dft", "energy_above_hull_meV_per_atom": 59}, "notes_on_the_results": {"notes": ["By their coarse meshes of k-points, the list's energies can be several meV off.", "Spins are parallel out to 8.02 Å, and opposed in 8% of the Cr–Cr pairs at 9.03 Å and in none at 9.10 Å. The spins form (001) layers 4.1 to 9.0 Å apart, two up and two down.", "This is the lowest state found from 16 collinear starts. The list's distances and energies, per Cr, are from rougher runs with fewer k-points, on the structure relaxed from parallel spins. With the two compared states relaxed and with the full k-points, this state lies 7.4 meV per Cr below parallel spins. The list leaves out further states, from +68 up."]}}